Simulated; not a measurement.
{"formula": "MgAl2O4", "space_group": "Fd-3m", "property": "the band gap in the modified Becke–Johnson potential, a semilocal stand-in for a hybrid", "method": {"name": "the mBJ potential, starting from the crystal as relaxed in r²SCAN", "program": "VASP 6.6.1", "run_in": "mBJ", "in_general": "Tran and Blaha's potential (2009) is made for gaps. It is self-consistent on the ground state's structure and magnetic order, without spin–orbit coupling. In our tests against measured gaps, it erred by 0.2 eV without bias for 29 common s–p semiconductors, where r²SCAN was 0.55 too low. mBJ averaged 0.7 too low for wide-gap insulators, 0.4 for empty d shells and 1.3 for copper(I). Open d shells can be far off. VASP gives the potential and its levels, and our own scripts find the band edges.", "caveats": ["The authors of mBJ fitted its two parameters to the measured band gaps of 23 solids, and this crystal may have been among them."]}, "values": {"band_gap_in_mBJ_in_eV": 7.64, "excess_of_the_least_direct_gap_over_the_band_gap_in_mBJ_in_eV": 0}, "structure": {"origin_choice": 2, "cell": {"a": 8.084}, "sites": [["Mg", "8a", 0.125, 0.125, 0.125], ["Al", "16d", 0.5, 0.5, 0.5], ["O", "32e", 0.2636, 0.2636, 0.2636]], "relaxed_in": "r²SCAN", "starting_structure": "a measured one from the Crystallography Open Database"}, "notes_on_the_results": {"notes": ["Band gap in mBJ, by VASP, on the structure that r²SCAN gave: 7.64 eV, direct, at Γ.", "The potential's strength c, which follows from the cell's mean of |∇ρ|/ρ, is 1.43. Becke and Johnson's own potential has c = 1.", "Band gap in r²SCAN itself, by our DFT code in the ground state: 6.20 eV, indirect, from a point near k = (0.24, 0.24, 0.05) to Γ. Here k is in the reciprocal axes of the conventional cell."]}, "run_times": {"this_calculation": ["VASP, mBJ ground state and band-edge search (14 atoms, 4×4×4 k-mesh): 80 s on 16 vCPUs (AMD EPYC)."]}}